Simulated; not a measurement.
{"formula": "K2NaNpSe4", "space_group": "P2/m", "property": "magnetic ordering temperature, exchange couplings and magnons", "method": {"name": "r²SCAN+rVV10 fit to collinear orders' energies, with a classical Monte Carlo", "program": "The DFT code and UppASD 6.0.2", "known_error": "Our tests had too few crystals with such spins to give its error."}, "notes": ["The couplings are from the energies of collinear orders, with the relaxed crystal held. 16 runs were made, in cells of up to 32 atoms. The k-meshes have 20 to 48 points.", "The Curie–Weiss temperature is much rougher than an ordering temperature, and can have the wrong sign where couplings compete.", "With the same couplings, quantum spins S would have mean-field and Curie–Weiss temperatures (S + 1)/S times as large as these classical ones.", "The remaining notes are on the crystal's structure and ground state.", "A partly filled 5f shell has several states in r²SCAN, and a calculation can end in one that is up to 0.1 eV per atom above the lowest, with another gap and another ranking of the magnetic orders.", "The ground state's moments on neptunium are the spins alone, without the orbital moments that spin–orbit coupling brings. The real moments on neptunium, and their order, may be quite different, or they may vanish.", "r²SCAN puts the filled 5f levels of neptunium too high and the empty ones too low, so the real gap may be much wider than r²SCAN's.", "r²SCAN+rVV10 can choose the wrong magnetic order, or give one to a crystal that really has none."], "caution": "Some of these results are doubtful; see the notes after them.", "structure": {"cell": {"a": 7.261, "b": 4.26, "c": 7.841, "beta": 107.74}, "sites": [["K", "1a", 0, 0, 0], ["K", "1e", 0.5, 0.5, 0], ["Na", "1f", 0, 0.5, 0.5], ["Np", "1g", 0.5, 0, 0.5], ["Se", "2m", 0.2669, 0, 0.7042], ["Se", "2n", 0.2805, 0.5, 0.2942]], "relaxed_in": "r²SCAN+rVV10", "starting_structure": "a calculated one from the Alexandria database"}, "values": {"neel_temperature_K": null}, "ground_state": {"method": "r²SCAN+rVV10", "program": "dft", "energy_above_hull_meV_per_atom": 61, "magnetic_order": "antiferromagnetic"}, "notes_on_the_results": {"notes": ["Because of the f moments of Np, none of the figures below is given as a value.", "They are fitted to E = −Σ J e·e over pairs of unit vectors, so a positive J favours parallel spins. There are 5 couplings, out to 8.5 Å, which take in those of longer bonds. Of the couplings, 1 is too small to tell from none, and taken as none. The fit misses the energies by 0.72 meV per spin, where those energies span 38 meV per spin. So large a misfit could hide weak couplings that matter, so the results are rough. The spins are Np 2.0 μB, as their shares of the net moment when all are parallel. Spin–orbit coupling is left out, and the functional describes the f moments of Np badly, so what follows may be far from the truth.", "The chief couplings in meV, each with the first atom's number of such neighbours and how their spins lie: Np–Np +16.4 (2 at 4.26 Å, parallel), −1.0 (2 at 7.26 Å, opposed), −1.1 (4 at 8.42 Å, opposed), +1.7 (2 at 8.52 Å, parallel).", "All of one atom's couplings add up to: Np +42.4 meV. In such a sum each counts as positive where it favours this order. In the model, parallel spins lie 6.2 meV per spin above this order, with the structure held.", "In the model this order is stable against every small turn, so no spiral, canting or other order lies lower.", "In a classical Monte Carlo (UppASD) it orders at 57 K, against 164 K in mean field. In one direction its order has next to no stiffness, since its layers or chains are hardly coupled or since couplings cancel, and a lone layer or chain of such spins never quite orders. So the Monte Carlo's figure is only an estimate: the temperature at which the order spreads across the finite sample that was simulated, or across one of its layers. Whether and where the real crystal orders would depend on its anisotropy and on quantum fluctuations, which are left out. The Curie–Weiss temperature is +116 K for these classical spins.", "Magnons, by UppASD's linear spin-wave theory without anisotropy: their band is 72 meV wide, and long waves travel at 12 km/s in the fastest direction. The long waves' speed in the slowest direction couldn't be settled."]}, "run_times": {"this_property": ["r²SCAN+rVV10 single point, 16 runs (spin-polarised): from 57 s (16 atoms, 40 k-points) to 8.0 min (32 atoms, 20 k-points) on 16 vCPUs (Intel Xeon), summing to 42 min.", "UppASD, classical Heisenberg Monte Carlo temperature scan with the model's ground state and spin waves (2 spins and 10 couplings per cell, supercells of some thousands of spins): 16 s on 16 vCPUs (Intel Xeon).", "Together these used 11 vCPU-hours."]}}